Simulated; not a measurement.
{"formula": "NaYTeS", "space_group": "R3m", "property": "relaxed structure and formation energy", "method": {"name": "r²SCAN+rVV10", "program": "dft"}, "notes": ["A learned potential took the relaxation's first steps, and DFT finished it. No distortion of lower symmetry was looked for, except any that an order of spins or orbitals brings, so the crystal may be unstable against one.", "The values with spin–orbit coupling rest on a further run, with no atom moved. All the others leave it out.", "The hull is built from a list of measured and predicted phases of these elements, in the same method. Most of those were relaxed by a learned potential and then loosely by DFT, which in a few left the potential's cell as it was.", "In our tests the cohesive energies of 22 transition metals missed by 0.4 eV per atom on average, and a compound carries its elements' errors in proportion.", "Our list of phases has no other structure of this formula, so none was compared.", "The gap in r²SCAN+rVV10 is typically 20 to 30% too narrow, by our tests.", "With spin–orbit coupling a gap in r²SCAN+rVV10 is usually too narrow, so it needn't be nearer the real one than the gap without."], "values": {"formation_energy_eV_per_atom": -1.826, "energy_above_hull_meV_per_atom": 41, "cohesive_energy_eV_per_atom": 4.59, "band_gap_eV": 1.47, "gap_is_direct": false, "least_direct_gap_eV": 2.45, "density_g_per_cm3": 4.26, "volume_Å3_per_atom": 26.47, "magnetic_order": "none", "formation_energy_with_spin_orbit_eV_per_atom": -1.822, "band_gap_with_spin_orbit_eV": 1.23, "least_direct_gap_with_spin_orbit_eV": 2.33, "dimensions_of_bonding": 3, "is_polar": true, "nearest_neighbours_Å": {"Y–S": 2.78, "Na–S": 2.98, "Y–Te": 3.05}, "neighbours": {"Na": "3 S at 2.98 Å and 3 Te at 3.14 Å [NaS₃Te₃ octahedron, angles 83 to 94°]", "Y": "3 S at 2.78 Å and 3 Te at 3.05 Å [YS₃Te₃ octahedron, angles 86 to 97°]", "Te": "3 Y at 3.05 Å and 3 Na at 3.14 Å", "S": "3 Y at 2.78 Å and 3 Na at 2.98 Å"}, "shortest_distances_of_other_pairs_Å": {"Na–Y": 3.97}, "lowest_mixture_of_other_formulas": [{"formula": "NaYS2", "space_group": "R-3m", "share_of_atoms": 0.5, "formation_energy_eV_per_atom": -2.157, "structure_is_from": "the Materials Project"}, {"formula": "NaYTe2", "space_group": "R-3m", "share_of_atoms": 0.5, "formation_energy_eV_per_atom": -1.577, "structure_is_by_analogy": true}], "energy_above_that_mixture_meV_per_atom": 41}, "structure": {"cell": {"a": 4.166, "c": 21.139}, "sites": [["Na", "3a", 0, 0, 0], ["Y", "3a", 0, 0, 0.4825], ["Te", "3a", 0, 0, 0.2378], ["S", "3a", 0, 0, 0.7499]], "relaxed_in": "r²SCAN+rVV10", "before_relaxation": {"source": "a calculated one from the Open Quantum Materials Database", "space_group": "R3m", "cell": {"a": 4.182, "c": 21.453}, "sites": [["Na", "3a", 0, 0, 0], ["Y", "3a", 0, 0, 0.4825], ["Te", "3a", 0, 0, 0.2373], ["S", "3a", 0, 0, 0.7507]]}}, "notes_on_the_results": {"notes": ["Through its 3 Te and 3 S, Na shares edges with 6 Na and 6 Y, and corners with 6 Y. Through its 3 Te and 3 S, Y shares edges with 6 Na and 6 Y, and corners with 6 Na.", "The formation energy is relative to bcc Na, hcp Y (ferromagnetic in r²SCAN+rVV10, unlike the real metal; the moments lower that metal by about 40 meV per Y atom), trigonal Te and orthorhombic S₈.", "No moments survive from a start with parallel spins.", "The band gap is indirect, from Γ to the zone-boundary point k = (0, 0.5, 1). The least direct gap lies at the zone-boundary point k = (0, 0.5, 1). Here k is in the reciprocal axes of the conventional cell."], "on_the_method": {"known_error": "On compounds with a large volume per atom in our tests, it missed measured formation enthalpies by 0.06 eV per atom and volumes by 1.7% on average. Its competing phases and elements may have used any of our builds. Put on one zero, their energies agreed within 0.13 meV per atom in nine of ten, but about one magnetic run in fifty ended in another state."}}, "run_times": {"relaxation_and_ground_state": ["The learned potential PET-MAD, first guess at the structure, which DFT may not use (4 atoms): 12 s on 4 vCPUs (AMD EPYC).", "r²SCAN+rVV10 single point, 3 runs (4 atoms): from 7 s (392 k-points) to 12 s (108 k-points, spin-polarised) on 4 vCPUs (Intel Xeon), summing to 29 s.", "r²SCAN+rVV10 relaxation (4 atoms, 108 k-points, 5 steps): 14 s on 4 vCPUs (Intel Xeon).", "r²SCAN+rVV10 single point with band energies, 2 runs (4 atoms, 108 k-points): 6 s (bands at 68 k-points) and 9 s (bands at 8 k-points) on 4 vCPUs (Intel Xeon).", "r²SCAN+rVV10+SOC single point with band energies (4 atoms, 64 k-points, bands at 10 k-points): 13 s on 4 vCPUs (Intel Xeon).", "r²SCAN+rVV10+SOC single point with band energies (4 atoms, 64 k-points, with a search for the band edges over many further k-points): 6 s on 16 vCPUs (Intel Xeon).", "Together these used 7.1 vCPU-minutes."]}}